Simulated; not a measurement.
{"material": "amorphous Ti₀.₇Y₀.₃O₁.₈₅ on AlGaAs₂", "family": "amorphous insulators on silicon, germanium and other cubic channels", "design": {"channel": "AlGaAs2", "host": "Ti", "guest": "Y", "share": 0.3, "nitrogen": 0}, "what": "one cell of amorphous Ti₀.₇Y₀.₃O₁.₈₅", "formula": "Ti24Y10O63", "method": "Quenched from the melt with the learned potential PET-MAD, which also gave the vibrations, and relaxed with its cell in r²SCAN (our DFT code). The gap with vibrations is from one snapshot, so its difference from the gap at rest is noisy. A gap is at Γ. It passes over one filled level for every 20 anions, and up to as many empty ones that are spread over fewer than ten atoms. The number of empty levels that are passed over is 2 in r²SCAN, 2 in HSE06, and in dielectric-dependent PBE0 2 at rest and 3 in the snapshot. So those four gaps may not all end on the same level. With 2 empty levels passed over in each, and the same filled ones, the gaps would be 3.59, 4.80, 5.33 and 4.88 eV. Our DFT code is version 0.2.0, and VASP is version 6.6.1, in our patched build r10. PET-MAD gives forces in two ways, as the gradient of its energy and by a quicker direct prediction, which needn't agree with it. This cell was quenched with the gradient, and the glasses in the method's own check against measurements with the direct forces. The optical permittivity is from r²SCAN in VASP.", "check_against_measurements": {"summary": "This method failed its check, against internal photoemission from one group on 12 channels and photoemission from seven groups on silicon. Between channels, a change in the insulator's conduction edge over the channel's valence edge was 0.68 eV off (root mean square), where 0.5 was allowed and predicting no change gives 0.70. A change of insulator was 0.69 eV off for electrons, against 0.64, and 0.87 for holes, against 0.92. Without silica, both were about twice as far off as predicting no change. Against internal photoemission, the conduction edges of insulators other than silica lay 0.5 eV too low on silicon, on average, and 0.5 eV too high on germanium. Barriers for holes were 0.7 eV too high on average, and Al₂O₃'s and HfO₂'s on silicon 0.9 to 2.3 eV too high. Nine of the alloy channels weren't compared, SiGe among them. The channel's gap, which the barrier for electrons subtracts, is unchecked, as are the density, the permittivity and the bonds.", "properties": {}}, "caveats": ["By our own rule, a cell is partly crystallised if its cations' strongest Bragg peak is over half a perfect crystal's. Glassy ones have 0.15 to 0.4 of it, and some lie between.", "The hybrid's gaps of these glasses can miss those of real films by about 2 eV either way. Silica's is 9.9 eV against a measured 8.9 (Afanas'ev and Stesmans, 2000)."], "quench_ps": 15.0, "partly_crystallised": false, "density_g_cm3": 4.034, "optical_permittivity_zz": 4.439, "gap_ev": {"r2scan": 3.587, "hse06": 4.8, "dielectric_dependent_pbe0": 5.327, "dielectric_dependent_pbe0_with_vibrations": 4.968}, "cations": {"Ti": {"anions_around": 5.417, "median_bond_angstrom": 1.924}, "Y": {"anions_around": 7.0, "median_bond_angstrom": 2.334}}, "largest_force_left_ev_angstrom": 0.046, "structure_from_learned_potential": {"lattice_angstrom": [[10.809, 0.0, 0.0], [0.0, 10.809, 0.0], [0.0, 0.0, 10.809]], "sites_fractional": [["Ti", 0.3941, 0.5248, 0.9271], ["O", 0.6169, 0.6976, 0.202], ["Ti", 0.1203, 0.3807, 0.3306], ["O", 0.5916, 0.9034, 0.1017], ["O", 0.3276, 0.3624, 0.9682], ["O", 0.0349, 0.9461, 0.7957], ["Ti", 0.3632, 0.1114, 0.6731], ["Ti", 0.4544, 0.9812, 0.2065], ["Ti", 0.1691, 0.3891, 0.0694], ["Ti", 0.1793, 0.5851, 0.6832], ["Ti", 0.6934, 0.8422, 0.2552], ["Y", 0.5883, 0.2956, 0.6995], ["Y", 0.4448, 0.256, 0.1048], ["O", 0.2356, 0.4811, 0.2251], ["O", 0.9844, 0.8421, 0.499], ["O", 0.1584, 0.9355, 0.011], ["O", 0.5795, 0.9467, 0.3284], ["O", 0.3645, 0.8079, 0.1201], ["Ti", 0.9183, 0.0631, 0.2312], ["O", 0.5414, 0.8731, 0.8699], ["O", 0.3269, 0.5129, 0.5375], ["O", 0.7738, 0.8341, 0.6906], ["O", 0.3805, 0.2936, 0.6864], ["O", 0.0408, 0.2294, 0.372], ["Y", 0.061, 0.6877, 0.3702], ["O", 0.2143, 0.5743, 0.0125], ["Ti", 0.5584, 0.0348, 0.9395], ["O", 0.2216, 0.1675, 0.7946], ["O", 0.7529, 0.1586, 0.5891], ["Y", 0.083, 0.7497, 0.9247], ["O", 0.4509, 0.1386, 0.2795], ["O", 0.3315, 0.9567, 0.749], ["O", 0.4928, 0.576, 0.3906], ["O", 0.2544, 0.0646, 0.5471], ["O", 0.7385, 0.7959, 0.4111], ["Ti", 0.596, 0.5257, 0.2515], ["O", 0.535, 0.3098, 0.4871], ["O", 0.7437, 0.3318, 0.8639], ["O", 0.4453, 0.5798, 0.1027], ["O", 0.884, 0.493, 0.9945], ["Ti", 0.8374, 0.7775, 0.5405], ["O", 0.4924, 0.3889, 0.2561], ["O", 0.0425, 0.6043, 0.7751], ["O", 0.8334, 0.9249, 0.2017], ["Ti", 0.7845, 0.1863, 0.9637], ["O", 0.2757, 0.3165, 0.3977], ["O", 0.1243, 0.7405, 0.1594], ["Ti", 0.8702, 0.4957, 0.1661], ["O", 0.2161, 0.2464, 0.1466], ["O", 0.8985, 0.3544, 0.5702], ["Y", 0.0865, 0.111, 0.9278], ["O", 0.2279, 0.7499, 0.7733], ["O", 0.8793, 0.6181, 0.5314], ["O", 0.0956, 0.3394, 0.9243], ["O", 0.6729, 0.4631, 0.6079], ["O", 0.921, 0.1862, 0.8375], ["O", 0.4193, 0.6938, 0.9032], ["Ti", 0.5201, 0.7531, 0.0407], ["O", 0.9097, 0.6361, 0.2279], ["O", 0.0782, 0.9992, 0.2512], ["O", 0.018, 0.4011, 0.1799], ["O", 0.433, 0.7538, 0.6101], ["Ti", 0.2869, 0.6319, 0.1636], ["O", 0.4196, 0.0575, 0.0538], ["Ti", 0.2474, 0.3354, 0.7868], ["Ti", 0.3618, 0.6625, 0.4802], ["Y", 0.946, 0.4128, 0.7944], ["O", 0.3059, 0.9518, 0.2865], ["Ti", 0.3984, 0.8054, 0.7667], ["Y", 0.1445, 0.9104, 0.635], ["O", 0.6886, 0.4668, 0.1106], ["Ti", 0.1951, 0.8909, 0.1629], ["O", 0.7346, 0.0416, 0.8921], ["Ti", 0.4202, 0.4051, 0.4231], ["O", 0.5418, 0.4526, 0.8824], ["Ti", 0.7062, 0.4936, 0.9375], ["O", 0.5077, 0.0934, 0.5961], ["O", 0.1846, 0.7026, 0.5503], ["Ti", 0.7927, 0.4737, 0.5057], ["O", 0.9915, 0.0834, 0.5793], ["O", 0.1309, 0.4047, 0.6855], ["O", 0.3081, 0.5165, 0.7818], ["O", 0.7437, 0.4722, 0.3352], ["O", 0.8838, 0.7829, 0.9271], ["O", 0.2744, 0.6957, 0.3328], ["Y", 0.8562, 0.0276, 0.7262], ["O", 0.8168, 0.1305, 0.3547], ["O", 0.7864, 0.5764, 0.7987], ["O", 0.6355, 0.1824, 0.0492], ["Ti", 0.9077, 0.195, 0.4989], ["Y", 0.2278, 0.1238, 0.3571], ["Ti", 0.7596, 0.7367, 0.8418], ["O", 0.9123, 0.1468, 0.0823], ["O", 0.5042, 0.1419, 0.8314], ["O", 0.6553, 0.6684, 0.9649], ["O", 0.0625, 0.496, 0.4217], ["Y", 0.611, 0.1255, 0.4299]]}, "structure_after_r2scan": {"lattice_angstrom": [[10.683, 0.18, -0.048], [0.18, 10.954, -0.055], [-0.048, -0.055, 10.716]], "sites_fractional": [["Ti", 0.3943, 0.5265, 0.9259], ["O", 0.6104, 0.696, 0.2065], ["Ti", 0.1172, 0.3859, 0.3334], ["O", 0.5942, 0.8974, 0.1035], ["O", 0.3288, 0.3656, 0.9679], ["O", 0.0409, 0.9411, 0.7976], ["Ti", 0.3676, 0.1101, 0.6778], ["Ti", 0.4592, 0.9847, 0.2093], ["Ti", 0.1688, 0.3868, 0.0685], ["Ti", 0.1765, 0.5868, 0.6798], ["Ti", 0.6972, 0.8348, 0.2557], ["Y", 0.591, 0.295, 0.7], ["Y", 0.4478, 0.2524, 0.1018], ["O", 0.2322, 0.4799, 0.2198], ["O", 0.974, 0.8385, 0.5098], ["O", 0.1574, 0.9418, 0.0191], ["O", 0.589, 0.9493, 0.3296], ["O", 0.3598, 0.8025, 0.1176], ["Ti", 0.9174, 0.054, 0.2307], ["O", 0.5575, 0.8648, 0.8686], ["O", 0.3246, 0.5139, 0.5348], ["O", 0.7657, 0.8376, 0.6925], ["O", 0.3809, 0.2915, 0.6864], ["O", 0.045, 0.2387, 0.3809], ["Y", 0.0527, 0.6954, 0.3649], ["O", 0.214, 0.5807, 0.0075], ["Ti", 0.5651, 0.031, 0.9385], ["O", 0.2234, 0.1717, 0.7945], ["O", 0.7578, 0.1591, 0.5908], ["Y", 0.0784, 0.7636, 0.9204], ["O", 0.4529, 0.1401, 0.2801], ["O", 0.3363, 0.9563, 0.7532], ["O", 0.4876, 0.5737, 0.3872], ["O", 0.2597, 0.0633, 0.5489], ["O", 0.7357, 0.7811, 0.4119], ["Ti", 0.5917, 0.5239, 0.2487], ["O", 0.5374, 0.3097, 0.4867], ["O", 0.7481, 0.3321, 0.8621], ["O", 0.4446, 0.5779, 0.1028], ["O", 0.8834, 0.4947, 0.9919], ["Ti", 0.8304, 0.7689, 0.5488], ["O", 0.4928, 0.3868, 0.2528], ["O", 0.0412, 0.6115, 0.7749], ["O", 0.8394, 0.9147, 0.2065], ["Ti", 0.7897, 0.1854, 0.96], ["O", 0.2773, 0.318, 0.3919], ["O", 0.1175, 0.7445, 0.1545], ["Ti", 0.8661, 0.4971, 0.1642], ["O", 0.2135, 0.2405, 0.1341], ["O", 0.8971, 0.3537, 0.5727], ["Y", 0.0939, 0.1167, 0.933], ["O", 0.2308, 0.7521, 0.7697], ["O", 0.8751, 0.6102, 0.5477], ["O", 0.0934, 0.3452, 0.9197], ["O", 0.6673, 0.4622, 0.6109], ["O", 0.924, 0.179, 0.8379], ["O", 0.4249, 0.6917, 0.9001], ["Ti", 0.5188, 0.7503, 0.0457], ["O", 0.9013, 0.6378, 0.2269], ["O", 0.0792, 0.9972, 0.2649], ["O", 0.0152, 0.3997, 0.1805], ["O", 0.4305, 0.7539, 0.6052], ["Ti", 0.2814, 0.63, 0.1595], ["O", 0.4241, 0.0555, 0.0532], ["Ti", 0.2466, 0.3379, 0.7857], ["Ti", 0.3554, 0.6626, 0.478], ["Y", 0.9448, 0.4243, 0.7883], ["O", 0.3124, 0.9545, 0.2879], ["Ti", 0.4002, 0.8031, 0.7653], ["Y", 0.1491, 0.9107, 0.6317], ["O", 0.6889, 0.4646, 0.1085], ["Ti", 0.1971, 0.8878, 0.1681], ["O", 0.7388, 0.0419, 0.8882], ["Ti", 0.4202, 0.4054, 0.4201], ["O", 0.5417, 0.4512, 0.8766], ["Ti", 0.7065, 0.4965, 0.9329], ["O", 0.5127, 0.0952, 0.5965], ["O", 0.1821, 0.705, 0.5473], ["Ti", 0.788, 0.4732, 0.5085], ["O", 0.0005, 0.0814, 0.5795], ["O", 0.1293, 0.4099, 0.6813], ["O", 0.3049, 0.5158, 0.7806], ["O", 0.7423, 0.4735, 0.3355], ["O", 0.8735, 0.7888, 0.9273], ["O", 0.266, 0.7005, 0.3289], ["Y", 0.8612, 0.0221, 0.7232], ["O", 0.8231, 0.1309, 0.355], ["O", 0.7774, 0.5852, 0.7982], ["O", 0.6376, 0.1779, 0.0472], ["Ti", 0.9131, 0.1949, 0.5012], ["Y", 0.2299, 0.1265, 0.3609], ["Ti", 0.743, 0.7464, 0.8469], ["O", 0.9152, 0.1398, 0.0825], ["O", 0.5036, 0.1377, 0.8326], ["O", 0.6555, 0.6635, 0.9746], ["O", 0.0633, 0.5068, 0.4214], ["Y", 0.616, 0.1261, 0.4312]]}, "run_times": ["r²SCAN and HSE06 on the channel's crystal in our DFT code (8 atoms): 41 s on 16 vCPUs (AMD EPYC).", "melt and quench of the insulator on the channel with PET-MAD, 10 runs (231 atoms): 624 to 1,528 s each on 16 vCPUs (AMD EPYC, Intel Xeon).", "r²SCAN relaxation of the stack in our DFT code, 10 runs (231 atoms): 316 to 683 s each on 16 vCPUs (Intel Xeon).", "melt, quench and vibrations of the glass with PET-MAD, on its energy's gradient, 6 runs (97 atoms): 3,360 to 3,659 s each on 4 vCPUs (AMD EPYC).", "r²SCAN relaxation of the glass in our DFT code, 6 runs (97 atoms): 145 to 357 s each on 16 vCPUs (AMD EPYC).", "levels of the glass in our DFT code, once with HSE06 and twice with dielectric-dependent PBE0, 6 runs (97 atoms): 196 to 452 s each on 16 vCPUs (AMD EPYC, Intel Xeon)."]}